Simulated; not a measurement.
{"formula": "KTi2Br7", "space_group": "P2_1/m", "property": "Bader charges", "method": {"name": "r²SCAN+U+rVV10 (U = 1.4 eV on Ti), with Bader's analysis of the density", "program": "our DFT code", "known_error": "In our tests on over 100 crystals, our DFT code's and VASP's mean charges of an element differed by 0.01 e in the median, and by about 0.3 e at most, in perchlorates, where our DFT code's match a calculation with all the electrons."}, "notes": ["Sites are numbered by element in the order of the structure's list, and are given only where an element's atoms differ by 0.05 e or more.", "A Bader charge is not an oxidation state: in a salt it's usually smaller, and in an alloy it also counts how the atoms share the space.", "Our own script averages the atoms' charges, and gives any maximum of the density on a bond between two like atoms of a non-metal or metalloid to those atoms.", "The remaining notes are on the crystal's structure and ground state.", "In our tests on five chlorides and bromides, the gap in r²SCAN with a U was up to 1.5 eV too narrow.", "r²SCAN+U+rVV10 can choose the wrong magnetic order, or give one to a crystal that really has none.", "A U can give moments to a compound with one d electron that really has none, as it does the metal SrVO₃, and VO₂, whose ions really pair."], "structure": {"cell": {"a": 6.589, "b": 12.131, "c": 7.434, "beta": 91.22}, "sites": [["K", "2e", 0.0932, 0.25, 0.3686], ["Ti", "4f", 0.4003, 0.1097, 0.8542], ["Br", "2e", 0.0928, 0.25, 0.8682], ["Br", "2e", 0.551, 0.25, 0.62], ["Br", "2e", 0.56, 0.25, 0.0946], ["Br", "4f", 0.2381, -0.0046, 0.6249], ["Br", "4f", 0.2614, 0.4997, 0.1246]], "relaxed_in": "r²SCAN+U+rVV10 (U = 1.4 eV on Ti)", "starting_structure": "a guess, made by putting other elements into a known structure and scaling its cell"}, "values": {"mean_charges_e": {"K": 0.9, "Ti": 1.78, "Br": -0.64}, "charges_of_unlike_sites_e": {"Br1": -0.66, "Br2": -0.66, "Br3": -0.66, "Br4": -0.6, "Br5": -0.64}, "mean_basin_volumes_Å3": {"K": 24.8, "Ti": 10.3, "Br": 35.9}}, "ground_state": {"method": "r²SCAN+U+rVV10", "program": "our DFT code", "energy_above_hull_meV_per_atom": 6, "magnetic_order": "antiferromagnetic"}, "run_times": {"this_property": ["Our DFT code, r²SCAN+U+rVV10 single point with Bader charges (20 atoms, 84 k-points, spin-polarised): 3.3 min on 16 vCPUs (Intel Xeon)."]}}